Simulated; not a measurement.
{"material": "PtPb₄ on diamond(001)", "family": "contacts to diamond", "design": {"semiconductor": "diamond", "face": "(001)", "contact": "PtPb4", "termination": null}, "name": "PtPb₄ on diamond(001)", "semiconductor": "diamond", "semiconductor_face": "(001)", "contact": "PtPb4", "contact_structure": "relaxed from COD 1539051", "contact_space_group": "P4/nbm", "spin": "none, so any magnetic order is left out", "terminating_element": null, "segregated_element": null, "method": "Periodic cells of alternating semiconductor and contact, each with two interfaces and its own orientation of the contact, which takes the strain. The learned potential PET-MAD chose each cell's endings and arrangement. Our DFT code then relaxed all but the semiconductor's middle in r²SCAN (PAW, 480 eV). A barrier joins r²SCAN's Fermi level to the bulk's HSE06 band edges through the electrostatic potential in that middle, with spin–orbit coupling in the valence edge. It and the interface energy are means of the cell's two interfaces. The interface energy is against the bulk semiconductor and the strained contact, whose strain energy is the learned potential's, at the chemical potentials given, which are in the middle of any range that is left free, and against the pure element for any added atoms. That with no reservoir has each cell at the potentials that favour it least, of those that the two crystals allow. A relaxation has settled once its forces are under 0.12 eV/Å and the next step promises under 0.03 eV, or once they are under 0.35 eV/Å and two steps have gained under 0.03 eV.", "check_against_measurements": {"summary": "This method failed its comparison with measurements on such contacts. Against published hole barriers of 38 contacts on bare or terminated diamond, it was 0.62 eV off (root mean square), and 0.31 eV too high on average. The difference between two contacts or terminations was 0.66 eV off, which ties with the 0.67 eV of predicting none. Compounds and interface energies are unchecked. That comparison came before terminated faces were made to keep their order, and a rerun of most of those cases was no better. The calculated gap is 5.30 eV, against a measured 5.47 (as quoted by Baumann and Nemanich, Journal of Applied Physics 83, 2072, 1998). So these values are this method's, and aren't known to be a real contact's.", "properties": {}}, "notes": ["with one cell, the barrier is that of the arrangement found, and another search could give a different one", "every interface is clean and at 0 K; the search lets the outer 3 to 4 Å of each crystal mix, which for a reactive metal can take up most or all of the contact, as that may be only 11 Å thick", "the search is short and can miss the lowest arrangement, and the barriers have no image lowering or band bending", "the k-mesh is shifted to leave out the zone's centre, so states at a band's very edge aren't sampled; a negative barrier means that the Fermi level lies in the band, and its size is rough", "VASP supplied the band edges' small steps from the k-mesh to the true extrema, and the spin–orbit shift"], "electron_barrier_eV": 4.4, "hole_barrier_eV": 0.9, "hse06_band_gap_eV": 5.3, "interface_energy_J_per_m2": 4.37, "interface_energy_with_no_reservoir_J_per_m2": 4.5, "values_are": "means over the cells", "cells_without_a_result": 0, "barrier_standard_error_eV": 0.14, "barrier_standard_error_is": "from the 0.14 eV by which such a contact's cells usually scatter", "chemical_potentials_against_the_elements_eV": {"C": 0.0, "Pt": -0.42, "Pb": -0.1}, "cells": [{"contact_face": "(001)", "contact_strains_percent": [5.6, 5.6], "area_angstrom2": 50.7, "formula": "C152Pb16Pt6", "electron_barrier_eV": 4.4, "hole_barrier_eV": 0.9, "interface_energy_J_per_m2": 4.37, "rough_electron_barriers_at_the_semiconductors_upper_and_lower_faces_from_the_field_in_its_middle_eV": [4.46, 4.33], "k_mesh": [4, 4, 1], "largest_force_eV_per_angstrom": 0.196, "relaxation_settled": true, "thickest_mixed_layer_angstrom": 0.0, "contact_atoms": 22, "contact_atoms_over_3.6_angstrom_from_the_semiconductors": 10, "structure_from_the_learned_potential": {"lattice_angstrom": [[5.035, 5.035, 0.0], [-5.035, 5.035, 0.0], [0.019, -3.709, 29.497]], "species": ["Pb", "Pb", "Pb", "Pb", "Pt", "Pt", "C", "C", "C", "C", "C", "C", "C", "C", "C", "C", "C", "C", "C", "C", "C", "C", "C", "C", "C", "C", "C", "C", "C", "C", "C", "C", "C", "C", "C", "C", "C", "C", "C", "C", "C", "C", "C", "C", "C", "C", "C", "C", "C", "C", "C", "C", "C", "C", "C", "C", "C", "C", "C", "C", "C", "C", "C", "C", "C", "C", "C", "C", "C", "C", "C", "C", "C", "C", "C", "C", "C", "C", "C", "C", "C", "C", "C", "C", "C", "C", "C", "C", "C", "C", "C", "C", "C", "C", "C", "C", "C", "C", "C", "C", "C", "C", "C", "C", "C", "C", "C", "C", "C", "C", "C", "C", "C", "C", "C", "C", "C", "C", "C", "C", "C", "C", "C", "C", "C", "C", "C", "C", "C", "C", "C", "C", "C", "C", "C", "C", "C", "C", "C", "C", "C", "C", "C", "C", "C", "C", "C", "C", "C", "C", "C", "C", "C", "C", "C", "C", "C", "C", "Pb", "Pb", "Pb", "Pt", "Pt", "Pb", "Pb", "Pb", "Pb", "Pb", "Pt", "Pt", "Pb", "Pb", "Pb", "Pb"], "cartesian_positions_angstrom": [[-0.0, 5.561, -11.6], [-0.002, 1.978, -11.592], [-3.353, 3.767, -11.06], [3.331, 3.767, -11.054], [2.517, 6.288, -10.334], [-2.516, 6.28, -10.334], [-0.883, 6.292, -8.869], [-0.885, 1.256, -8.871], [0.891, 6.287, -8.864], [0.888, 1.251, -8.866], [0.781, 8.807, -8.815], [-0.777, 8.808, -8.814], [0.702, 3.771, -8.697], [-0.699, 3.77, -8.696], [3.88, 5.034, -8.032], [-1.161, 7.55, -8.03], [1.163, 7.55, -8.03], [1.169, 2.495, -8.025], [1.174, 5.045, -8.025], [-3.869, 5.029, -8.03], [-1.169, 2.494, -8.026], [-1.167, 5.05, -8.028], [2.521, 2.52, -7.218], [2.516, 7.557, -7.215], [2.529, 5.031, -7.218], [-2.518, 5.031, -7.215], [5.04, 5.045, -7.026], [0.002, 7.54, -7.027], [0.001, 2.486, -7.009], [0.004, 5.064, -7.013], [2.519, 3.775, -6.29], [2.519, 6.293, -6.289], [-2.516, 6.295, -6.288], [-2.516, 3.776, -6.289], [0.002, 8.809, -6.184], [0.001, 3.776, -6.178], [0.002, 1.25, -6.165], [0.002, 6.299, -6.165], [-1.27, 3.774, -5.339], [1.274, 3.776, -5.342], [1.277, 6.294, -5.334], [-1.273, 6.297, -5.334], [3.762, 6.289, -5.337], [3.766, 3.776, -5.343], [-3.762, 3.775, -5.344], [-3.758, 6.291, -5.333], [-1.274, 7.555, -4.45], [1.273, 5.032, -4.45], [-1.273, 2.513, -4.45], [1.275, 2.519, -4.45], [3.761, 5.033, -4.451], [1.272, 7.554, -4.451], [-1.274, 5.035, -4.449], [-3.762, 5.031, -4.451], [0.0, 0.0, -3.561], [0.0, 2.518, -3.561], [-2.518, 2.518, -3.561], [-2.518, 5.036, -3.561], [2.518, 2.518, -3.561], [2.518, 5.036, -3.561], [0.0, 5.036, -3.561], [0.0, 7.553, -3.561], [0.0, 1.259, -2.67], [0.0, 3.777, -2.67], [-2.518, 3.777, -2.67], [-2.518, 6.294, -2.67], [2.518, 3.777, -2.67], [2.518, 6.294, -2.67], [0.0, 6.294, -2.67], [0.0, 8.812, -2.67], [-3.777, 3.777, -1.78], [1.259, 1.259, -1.78], [-1.259, 1.259, -1.78], [-1.259, 3.777, -1.78], [-1.259, 6.294, -1.78], [3.777, 3.777, -1.78], [1.259, 3.777, -1.78], [1.259, 6.294, -1.78], [-3.777, 5.036, -0.89], [1.259, 2.518, -0.89], [-1.259, 2.518, -0.89], [-1.259, 5.036, -0.89], [-1.259, 7.553, -0.89], [3.777, 5.036, -0.89], [1.259, 5.036, -0.89], [1.259, 7.553, -0.89], [-2.518, 2.518, 0.0], [-2.518, 5.036, 0.0], [0.0, 0.0, 0.0], [0.0, 2.518, 0.0], [0.0, 5.036, 0.0], [0.0, 7.553, 0.0], [2.518, 2.518, 0.0], [2.518, 5.036, 0.0], [-2.518, 3.777, 0.89], [-2.518, 6.294, 0.89], [0.0, 1.259, 0.89], [0.0, 3.777, 0.89], [0.0, 6.294, 0.89], [0.0, 8.812, 0.89], [2.518, 3.777, 0.89], [2.518, 6.294, 0.89], [-1.259, 1.259, 1.78], [-1.259, 3.777, 1.78], [-3.777, 3.777, 1.78], [1.259, 1.259, 1.78], [1.259, 3.777, 1.78], [1.259, 6.294, 1.78], [-1.259, 6.294, 1.78], [3.777, 3.777, 1.78], [-1.259, 2.518, 2.67], [-1.259, 5.036, 2.67], [-3.777, 5.036, 2.67], [1.259, 2.518, 2.67], [1.259, 5.036, 2.67], [1.259, 7.553, 2.67], [-1.259, 7.553, 2.67], [3.777, 5.036, 2.67], [0.0, 0.0, 3.561], [0.0, 2.518, 3.561], [-2.518, 2.518, 3.561], [-2.518, 5.036, 3.561], [2.518, 2.518, 3.561], [2.518, 5.036, 3.561], [0.0, 5.036, 3.561], [0.0, 7.553, 3.561], [-0.0, 8.816, 4.398], [2.519, 3.776, 4.4], [-2.52, 3.777, 4.4], [-0.002, 3.778, 4.409], [-2.516, 6.292, 4.509], [2.51, 6.292, 4.509], [-0.004, 1.258, 4.508], [-0.002, 6.288, 4.508], [3.773, 3.786, 5.236], [-3.774, 3.785, 5.235], [1.27, 3.779, 5.247], [-1.273, 3.782, 5.25], [-3.774, 6.292, 5.432], [3.767, 6.289, 5.434], [-1.254, 6.294, 5.44], [1.249, 6.292, 5.442], [1.252, 7.658, 6.236], [-1.253, 7.659, 6.236], [-3.776, 4.943, 6.248], [1.272, 2.597, 6.257], [3.771, 4.942, 6.251], [-1.274, 2.597, 6.256], [-1.266, 4.94, 6.279], [1.262, 4.937, 6.279], [-0.002, 2.983, 6.983], [-0.001, 9.621, 7.005], [-0.003, 4.514, 7.004], [2.537, 2.976, 7.017], [-2.537, 2.976, 7.017], [0.0, 8.062, 7.021], [-2.529, 4.557, 7.093], [2.524, 4.558, 7.096], [0.0, 0.834, 9.015], [1.619, 7.49, 9.181], [-1.623, 7.49, 9.184], [-2.507, 4.99, 9.264], [2.51, 4.992, 9.267], [0.001, 4.023, 9.353], [0.007, 1.764, 12.332], [-1.824, 5.116, 12.098], [1.816, 5.122, 12.104], [-0.001, 8.446, 12.292], [2.516, 2.596, 13.617], [-2.506, 2.594, 13.616], [0.002, 3.483, 15.035], [-3.302, 5.104, 14.981], [3.304, 5.104, 14.975], [0.006, 6.753, 15.021]]}, "structure_relaxed_in_r2scan": {"lattice_angstrom": [[5.035, 5.035, 0.0], [-5.035, 5.035, 0.0], [0.001, -3.601, 29.311]], "species": ["Pb", "Pb", "Pb", "Pb", "Pt", "Pt", "C", "C", "C", "C", "C", "C", "C", "C", "C", "C", "C", "C", "C", "C", "C", "C", "C", "C", "C", "C", "C", "C", "C", "C", "C", "C", "C", "C", "C", "C", "C", "C", "C", "C", "C", "C", "C", "C", "C", "C", "C", "C", "C", "C", "C", "C", "C", "C", "C", "C", "C", "C", "C", "C", "C", "C", "C", "C", "C", "C", "C", "C", "C", "C", "C", "C", "C", "C", "C", "C", "C", "C", "C", "C", "C", "C", "C", "C", "C", "C", "C", "C", "C", "C", "C", "C", "C", "C", "C", "C", "C", "C", "C", "C", "C", "C", "C", "C", "C", "C", "C", "C", "C", "C", "C", "C", "C", "C", "C", "C", "C", "C", "C", "C", "C", "C", "C", "C", "C", "C", "C", "C", "C", "C", "C", "C", "C", "C", "C", "C", "C", "C", "C", "C", "C", "C", "C", "C", "C", "C", "C", "C", "C", "C", "C", "C", "C", "C", "C", "C", "C", "C", "Pb", "Pb", "Pb", "Pt", "Pt", "Pb", "Pb", "Pb", "Pb", "Pb", "Pt", "Pt", "Pb", "Pb", "Pb", "Pb"], "cartesian_positions_angstrom": [[-0.0, 5.478, -11.553], [-0.001, 2.018, -11.588], [-3.393, 3.778, -11.055], [3.392, 3.778, -11.055], [2.518, 6.294, -10.368], [-2.521, 6.294, -10.37], [-0.875, 6.295, -8.858], [-0.874, 1.263, -8.864], [0.869, 6.295, -8.861], [0.878, 1.264, -8.862], [0.802, 8.814, -8.824], [-0.803, 8.812, -8.824], [0.697, 3.778, -8.675], [-0.693, 3.78, -8.676], [3.868, 5.041, -8.035], [-1.168, 7.553, -8.033], [1.168, 7.553, -8.035], [1.178, 2.504, -8.025], [1.175, 5.055, -8.026], [-3.867, 5.04, -8.034], [-1.176, 2.505, -8.029], [-1.178, 5.052, -8.026], [2.524, 2.518, -7.217], [2.513, 7.554, -7.219], [2.523, 5.036, -7.217], [-2.523, 5.037, -7.218], [5.036, 5.047, -7.031], [0.0, 7.545, -7.03], [-0.0, 2.489, -7.005], [-0.002, 5.066, -7.004], [2.514, 3.777, -6.29], [2.517, 6.296, -6.285], [-2.517, 6.295, -6.289], [-2.516, 3.778, -6.293], [-0.0, 8.814, -6.187], [-0.001, 3.778, -6.173], [0.0, 1.25, -6.162], [-0.0, 6.305, -6.162], [-1.274, 3.776, -5.338], [1.271, 3.778, -5.338], [1.274, 6.3, -5.334], [-1.276, 6.299, -5.336], [3.761, 6.291, -5.334], [3.762, 3.778, -5.346], [-3.762, 3.776, -5.347], [-3.759, 6.29, -5.337], [-1.274, 7.556, -4.452], [1.274, 5.039, -4.45], [-1.274, 2.516, -4.449], [1.273, 2.515, -4.451], [3.761, 5.033, -4.45], [1.273, 7.558, -4.45], [-1.273, 5.038, -4.451], [-3.762, 5.034, -4.452], [0.0, 0.0, -3.561], [0.0, 2.518, -3.561], [-2.518, 2.518, -3.561], [-2.518, 5.036, -3.561], [2.518, 2.518, -3.561], [2.518, 5.036, -3.561], [0.0, 5.036, -3.561], [0.0, 7.553, -3.561], [0.0, 1.259, -2.67], [0.0, 3.777, -2.67], [-2.518, 3.777, -2.67], [-2.518, 6.294, -2.67], [2.518, 3.777, -2.67], [2.518, 6.294, -2.67], [0.0, 6.294, -2.67], [0.0, 8.812, -2.67], [-3.777, 3.777, -1.78], [1.259, 1.259, -1.78], [-1.259, 1.259, -1.78], [-1.259, 3.777, -1.78], [-1.259, 6.294, -1.78], [3.777, 3.777, -1.78], [1.259, 3.777, -1.78], [1.259, 6.294, -1.78], [-3.777, 5.036, -0.89], [1.259, 2.518, -0.89], [-1.259, 2.518, -0.89], [-1.259, 5.036, -0.89], [-1.259, 7.553, -0.89], [3.777, 5.036, -0.89], [1.259, 5.036, -0.89], [1.259, 7.553, -0.89], [-2.518, 2.518, 0.0], [-2.518, 5.036, 0.0], [0.0, 0.0, 0.0], [0.0, 2.518, 0.0], [0.0, 5.036, 0.0], [0.0, 7.553, 0.0], [2.518, 2.518, 0.0], [2.518, 5.036, 0.0], [-2.518, 3.777, 0.89], [-2.518, 6.294, 0.89], [0.0, 1.259, 0.89], [0.0, 3.777, 0.89], [0.0, 6.294, 0.89], [0.0, 8.812, 0.89], [2.518, 3.777, 0.89], [2.518, 6.294, 0.89], [-1.259, 1.259, 1.78], [-1.259, 3.777, 1.78], [-3.777, 3.777, 1.78], [1.259, 1.259, 1.78], [1.259, 3.777, 1.78], [1.259, 6.294, 1.78], [-1.259, 6.294, 1.78], [3.777, 3.777, 1.78], [-1.259, 2.518, 2.67], [-1.259, 5.036, 2.67], [-3.777, 5.036, 2.67], [1.259, 2.518, 2.67], [1.259, 5.036, 2.67], [1.259, 7.553, 2.67], [-1.259, 7.553, 2.67], [3.777, 5.036, 2.67], [0.0, 0.0, 3.561], [0.0, 2.518, 3.561], [-2.518, 2.518, 3.561], [-2.518, 5.036, 3.561], [2.518, 2.518, 3.561], [2.518, 5.036, 3.561], [0.0, 5.036, 3.561], [0.0, 7.553, 3.561], [0.0, 8.818, 4.401], [2.521, 3.776, 4.396], [-2.52, 3.776, 4.396], [-0.0, 3.777, 4.411], [-2.519, 6.292, 4.51], [2.519, 6.292, 4.509], [-0.004, 1.258, 4.51], [0.005, 6.289, 4.515], [3.773, 3.778, 5.238], [-3.772, 3.779, 5.238], [1.276, 3.774, 5.247], [-1.276, 3.776, 5.248], [-3.774, 6.288, 5.442], [3.77, 6.286, 5.448], [-1.257, 6.293, 5.446], [1.263, 6.291, 5.451], [1.255, 7.647, 6.237], [-1.256, 7.647, 6.238], [-3.768, 4.945, 6.25], [1.279, 2.587, 6.259], [3.771, 4.942, 6.253], [-1.279, 2.589, 6.26], [-1.272, 4.943, 6.278], [1.27, 4.939, 6.279], [0.001, 3.006, 6.953], [0.003, 9.604, 6.994], [-0.002, 4.498, 6.98], [2.535, 2.972, 7.035], [-2.535, 2.971, 7.035], [-0.0, 8.042, 7.027], [-2.526, 4.55, 7.088], [2.526, 4.55, 7.089], [-0.0, 0.776, 8.97], [1.636, 7.468, 9.173], [-1.639, 7.469, 9.175], [-2.493, 4.969, 9.285], [2.492, 4.969, 9.286], [-0.0, 3.946, 9.355], [-0.0, 1.793, 12.282], [-1.726, 5.199, 12.114], [1.721, 5.203, 12.114], [-0.004, 8.547, 12.202], [2.523, 2.652, 13.652], [-2.526, 2.652, 13.651], [-0.002, 3.553, 14.983], [-3.339, 5.153, 14.986], [3.337, 5.153, 14.986], [-0.0, 6.782, 14.969]]}}], "notes_on_the_results": {"notes": ["the search could add or remove atoms at the chemical potentials given, as if from a reservoir, and the interface energy includes what that gained; had the two crystals been their only source, with pure elements left over, the same cells would give 4.50 J/m², or less if those elements reacted in turn"]}, "run_times": ["structure search with the learned potential PET-MAD (174 atoms): 1,204 s on 16 vCPUs (AMD EPYC).", "r²SCAN relaxation in our DFT code (174 atoms): 161 s on 16 vCPUs (Intel Xeon).", "r²SCAN single point in our DFT code (174 atoms): 427 s on 16 vCPUs (Intel Xeon)."]}